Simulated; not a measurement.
{"formula": "Rb2CdHf3O8", "space_group": "R3m", "property": "effective masses", "method": {"name": "r²SCAN without spin–orbit coupling or phonons, as the bare bands' conductivity masses, averaged over each edge's carriers at 300 K", "program": "The DFT code and BoltzTraP2 26.3.1", "known_error": "In our tests against HSE06 with spin–orbit coupling, r²SCAN's mean masses were 8% off for the electrons of 12 semiconductors and 13% off for the holes of nine, which were mostly too light."}, "notes": ["A carrier's mass is the harmonic mean over directions.", "The distance to the next band is the least at one k-point, among the states within 0.1 eV of the edge.", "Coordinates of k are in the reciprocal axes of the conventional cell.", "The remaining notes are on the crystal's structure and ground state.", "The gap in r²SCAN is typically 20 to 30% too narrow, by our tests."], "values": {"electron_mass_mₑ": 0.48, "electron_masses_by_direction_mₑ": {"in the ab plane": 0.44, "along c": 0.58}, "electron_density_of_states_mass_mₑ": 0.47, "effective_density_of_conduction_states_at_300_K_per_cm3": 8.2e+18, "conduction_bottom_at": "Γ", "distance_to_the_next_conduction_band_eV": 0.73, "hole_mass_mₑ": 1.8, "hole_masses_by_direction_mₑ": {"in the ab plane": 1.3, "along c": 6.6}, "hole_density_of_states_mass_mₑ": 4.4, "effective_density_of_valence_states_at_300_K_per_cm3": 2.3e+20, "valence_top_at": "zone-boundary point k = (0.5, 0, 0.5)", "distance_to_the_next_valence_band_eV": 0.33}, "structure": {"cell": {"a": 6.499, "c": 20.436}, "sites": [["Rb", "3a", 0, 0, 0], ["Rb", "3a", 0, 0, 0.3542], ["Cd", "3a", 0, 0, 0.5233], ["Hf", "9b", 0.1664, 0.8336, 0.8329], ["O", "3a", 0, 0, 0.2183], ["O", "3a", 0, 0, 0.7821], ["O", "9b", 0.1557, 0.8443, 0.1172], ["O", "9b", 0.1858, 0.8142, 0.5544]], "relaxed_in": "r²SCAN", "starting_structure": "a calculated one from the Alexandria database"}, "ground_state": {"method": "r²SCAN", "program": "dft", "energy_above_hull_meV_per_atom": 69, "magnetic_order": "none"}, "run_times": {"this_property": ["r²SCAN single point with band energies (14 atoms, 50 k-points, bands at 32 k-points): 32 s on 4 vCPUs (Intel Xeon).", "r²SCAN single point with band energies, 4 runs (14 atoms, 50 k-points): from 37 s (bands at 209 k-points) to 60 s (bands at 320 k-points) on 16 vCPUs (Intel Xeon), summing to 3.0 min.", "BoltzTraP2, band interpolation and Boltzmann transport (14 atoms, 3 bands, 461 irreducible k-points): 4 s on 4 vCPUs (AMD EPYC).", "Together these used 50 vCPU-minutes."]}}